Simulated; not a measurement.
{"formula": "KNaSnF6", "space_group": "Pna2_1", "property": "refractive index and optical absorption", "method": {"name": "r²SCAN by independent particles, moved to HSE06's gap, without excitons, local fields, phonons or spin–orbit coupling", "program": "dft", "known_error": "In our tests on 54 crystals with direct gaps over 1.2 eV, it missed the refractive index measured below the gap by 3% on average, while Abbe numbers were about a quarter too high, and absorption near the edge was often only half the measured."}, "notes": ["The onsets rest on HSE06's gap, which is too narrow in such halides, and leave out excitons, which lower a real edge and so take back part of that error. In our tests on five, that gap lay from 1.5 eV under the measured edge of absorption to 0.3 above it.", "The remaining notes are on the crystal's structure and ground state.", "The gap of a halide in r²SCAN is typically 25 to 35% too narrow, by our tests."], "structure": {"cell": {"a": 11.779, "b": 5.977, "c": 8.11}, "sites": [["K", "4a", 0.0445, 0.0386, 0], ["Na", "4a", 0.1478, 0.5563, 0.2459], ["Sn", "4a", 0.1355, 0.5512, 0.7439], ["F", "4a", 0.0105, 0.2875, 0.282], ["F", "4a", 0.0408, 0.2814, 0.7027], ["F", "4a", 0.125, 0.6497, 0.5129], ["F", "4a", 0.141, 0.4538, 0.9763], ["F", "4a", 0.2092, 0.8342, 0.8069], ["F", "4a", 0.2198, 0.8996, 0.197]], "relaxed_in": "r²SCAN", "starting_structure": "a measured one from the Crystallography Open Database"}, "values": {"refractive_index_at_long_wavelengths": 1.38, "electronic_permittivity": 1.9, "refractive_index_at_589_nm": 1.39, "refractive_index_at_589_nm_by_polarisation": {"along a": 1.39, "along b": 1.39, "along c": 1.38}, "birefringence_at_long_wavelengths": 0.003, "birefringence_at_589_nm": 0.003, "abbe_number": 93, "onset_of_direct_absorption_at_1_per_μm_eV": 8.11, "onset_above_band_gap_eV": 0.23, "onset_of_direct_absorption_at_10_per_μm_eV": 8.53, "direct_absorption_at_589_nm_per_μm": 0, "efficiency_of_an_ideal_solar_cell_0.5_μm_thick_by_direct_absorption_percent": 0.0}, "ground_state": {"method": "r²SCAN", "program": "dft", "energy_above_hull_meV_per_atom": 0, "magnetic_order": "none"}, "notes_on_the_results": {"notes": ["Every transition is moved up by 1.46 eV, which makes the least direct gap 7.92 eV, as in HSE06. The band gap in HSE06 is 7.88 eV, and without phonons nothing is absorbed between the two.", "The transition across r²SCAN's least direct gap, at Γ, is weak: its Kane energy 2|p|²/m is 0.06 eV, as a mean over polarisations (0.11 along a, 0.05 along b and 0.03 along c). That is summed over the 4 transitions within about 0.03 eV of the lowest. The first transition at that point whose mean Kane energy is 1 eV or more lies 0.28 eV higher.", "Some polarisation reaches 1 per μm at 8.03 eV, and at 8.21 eV all of them do, a spread of 0.18 eV. By axis, it is first reached at 8.03 eV along a, 8.21 eV along b and 8.19 eV along c.", "Up to 15 eV, the mean ε₂, smoothed by 0.1 eV, has peaks of 1.2 at 9.6 eV, 2.0 at 11.6 eV and 1.5 at 13.9 eV."]}, "run_times": {"this_property": ["HSE06 single point with band energies (36 atoms, 18 k-points, bands at 7 k-points): 37 s on 32 vCPUs (AMD EPYC).", "r²SCAN single point with independent-particle optics (36 atoms, 36 k-points, 18-point k-mesh for the optics, 274 bands, k·p interpolation between the k-points): 2.8 min on 4 vCPUs (AMD EPYC).", "r²SCAN single point with independent-particle optics (36 atoms, 36 k-points, 1 k-point for the optics, 79 empty bands): 32 s on 16 vCPUs (AMD EPYC).", "Together these used 40 vCPU-minutes."]}}